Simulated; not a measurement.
{"formula": "Na3CoO2", "space_group": "P4_2/mnm", "property": "a calculation that gave no result", "of": {"calculation": "a calculation of field gradients", "settings": {"element": "Na", "spin_orbit": false}}, "method": {"name": "a calculation of field gradients, for the crystal as relaxed in r²SCAN", "program": "dft"}, "notes": ["The remaining notes are on the crystal's structure and ground state.", "r²SCAN can choose the wrong magnetic order, or give one to a crystal that really has none.", "r²SCAN puts the magnetic metals Cr, Fe and Co too low in energy beside many of their compounds, so this crystal's energy above the hull may be too high."], "caution": "The crystal's structure or ground state is in some doubt; see the notes after the results.", "structure": {"cell": {"a": 9.319, "c": 4.62}, "sites": [["Na", "4f", 0.1409, 0.1409, 0], ["Na", "8i", 0.1577, 0.4729, 0], ["Co", "4g", 0.1781, 0.8219, 0], ["O", "8i", 0.0404, 0.6939, 0]], "relaxed_in": "r²SCAN", "starting_structure": "a calculated one from the Materials Project"}, "ground_state": {"method": "r²SCAN", "program": "dft", "energy_above_hull_meV_per_atom": 2, "magnetic_order": "antiferromagnetic"}, "notes_on_the_results": {"notes": ["The electrons settled in another state when they were calculated again.", "The remaining notes are on the crystal's structure and ground state.", "Learned potentials relaxed some other structures of this formula and put them higher, and DFT didn't calculate them, so one may still be lower.", "Without a U, the gap in r²SCAN of a compound with moments on an open d shell can be several times too narrow."]}, "run_times": {"this_calculation": ["r²SCAN single point with electric field gradients, 2 runs (48 atoms, 45 k-points, spin-polarised): 52 to 54 s each on 16 vCPUs (AMD EPYC)."]}}